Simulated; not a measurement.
{"material": "amorphous SiO₂/largely crystalline HfO₂ with an oxide layer of Be", "family": "dipole layers between amorphous silica and largely crystalline hafnia", "design": {"dopant": "Be", "codopant": null, "share": 50}, "added_cations_1e14_per_cm2": {"Be": 7.26}, "method": "Learned potentials made this structure. NEP89 quenched the two films, and PET-MAD relaxed them, and then, with every mass set to 25 u, melted the middle of the stack at 5000 K, held it at 3200 K for 4.5 ps, cooled it to 1400 K in 9 ps and then to 100 K, and relaxed it. r²SCAN at 500 eV (PAW, Γ point, dipole correction) then relaxed it for up to 12 steps, towards 0.12 eV/Å. Atoms tagged 0 stayed where the potentials put them, and those tagged 2 moved as one body. The undoped stacks' and crystalline oxides' values were calculated beforehand in the DFT code, with the same PAW files. A threshold shift is the vacuum step of a blank, which is the same stack with a layer of HfO₂, less this stack's.", "check_against_measurements": "This method missed its check: for six elements, differences between mean shifts were 0.32 V off, where 0.25 was allowed and predicting no change gives 0.44. That supports a large change's direction, and not its size. The other quantities are unchecked. No measured shift was compared for Be.", "limits": "There is no silicon channel, gate metal or fixed charge, and the layer was put at the interface by hand. The potentials have no explicit long-range electrostatics. PET-MAD's energies favour large dipoles more than r²SCAN's do, so it probably exaggerates differences between layers. The slab's free faces can set its gap. The melt's height is fixed by an assumed volume for each oxide, which the added thickness mostly repeats.", "note": "This is one small glass. Its step scatters from glass to glass by 0.6 to 1.2 V, depending on the layer, so only the mean of many is a prediction. A state's shares are as the DFT code divides it among the atoms, and another division would give other shares.", "zero_of_the_shifts": "The blank only adds HfO₂ to HfO₂, which should shift nothing, yet its vacuum step lies 0.26 ± 0.05 V from that of the stack with no layer, for an unknown cause. So the zero of these shifts is unsure by about that much, and those from the blank were mostly more negative than the measured ones.", "threshold_shift_of_all_cells_V": {"mean": 0.151, "standard_error": 0.078, "cells": 127, "mean_from_the_stack_with_no_layer": 0.411}, "r2SCAN": {"vacuum_step_hafnia_less_silica_eV": -1.534, "slab_gap_eV": 4.09, "highest_filled_state_shares": {"O": 0.94, "Si": 0.0, "Hf": 0.05, "Be": 0.0}, "lowest_empty_state_shares": {"O": 0.38, "Si": 0.0, "Hf": 0.62, "Be": 0.0}, "threshold_shift_V": -0.093, "largest_force_left_eV_per_angstrom": 0.091, "dopants": {"Be": {"effective_coordination_number": 3.09, "oxygen_bond_angstrom": 1.571, "share_of_its_oxygens_on_Si": 0.65, "share_of_its_oxygens_on_Hf": 0.5}}, "Si_O_Si_bridges": 38, "oxygens_on_one_Si": 20, "O_O_bonds": 0}, "structure_from_the_learned_potentials": {"cell_angstrom": [10.5, 10.5, 28.0], "elements": "O O O Si O Si Si Si O O O O O O Si O Si Si O O O O O O Si O Si O O Si Si Si O Si O O O Si Si O O O O O O O O Si O O O Si O Si O O O O O O Si O Si O Si O Si O Si O Si O O O O O O O Hf O O O O O O Hf Hf Hf O Hf O Hf O O Hf O O O O O O O O O O Hf O O Hf O O O O Hf O Hf Hf O O O O Hf O Hf O O Hf O O O Hf Hf O O Hf Hf Hf Hf O Hf Hf O O Hf Be Be O O O Be Be O O Be O O O Be Be Be", "tags": "1010001111111110011110001100010101011111001110111010111000000010011100001121121121221222111112221212112112221122111122222121122111112122222122211111111111111111", "positions_angstrom": [[4.896, 8.498, 11.433], [4.009, 0.845, 5.906], [3.121, 1.813, 12.862], [4.506, 9.771, 6.021], [3.148, 3.468, 6.373], [2.521, 4.906, 6.97], [3.522, 5.113, 9.927], [8.358, 3.03, 9.16], [4.869, 0.255, 12.584], [2.224, 7.137, 12.445], [9.489, 3.983, 12.783], [8.865, 8.434, 13.003], [2.088, 5.393, 10.588], [8.164, 5.8, 13.939], [3.816, 6.517, 15.439], [4.399, 2.02, 8.266], [7.486, 9.611, 6.212], [5.304, 2.549, 9.48], [1.403, 2.194, 14.812], [3.984, 3.231, 15.04], [7.211, 9.852, 11.829], [7.993, 0.663, 6.071], [10.472, 0.589, 6.456], [8.596, 8.468, 5.798], [5.662, 10.036, 11.38], [7.154, 7.281, 11.176], [9.773, 7.464, 6.354], [3.448, 8.718, 5.31], [9.188, 4.302, 8.483], [2.924, 2.108, 14.461], [3.411, 1.947, 6.968], [1.236, 6.648, 11.31], [0.634, 7.739, 5.464], [9.676, 5.504, 13.297], [2.069, 1.305, 7.627], [3.686, 0.866, 15.309], [0.844, 8.076, 15.697], [8.039, 8.831, 14.361], [9.955, 7.967, 16.572], [6.727, 3.115, 8.927], [2.666, 6.396, 6.262], [0.243, 10.16, 8.851], [1.009, 7.775, 10.136], [4.402, 3.763, 10.168], [0.254, 5.706, 14.442], [9.349, 5.873, 6.281], [5.786, 10.048, 9.756], [8.14, 8.544, 11.547], [9.118, 8.741, 10.294], [8.902, 1.745, 8.349], [5.424, 1.686, 10.83], [9.834, 4.478, 6.995], [4.73, 5.928, 10.844], [8.146, 3.389, 12.078], [8.692, 2.701, 10.697], [1.863, 9.152, 7.15], [10.144, 7.732, 7.931], [6.03, 9.548, 5.439], [9.42, 3.087, 6.19], [0.948, 4.583, 7.144], [9.185, 1.55, 6.749], [3.348, 5.159, 8.327], [5.627, 7.28, 10.629], [7.209, 9.273, 7.775], [2.166, 7.961, 6.036], [7.646, 2.361, 13.266], [10.389, 8.606, 9.297], [10.274, 6.244, 11.917], [1.078, 0.036, 7.511], [4.611, 9.432, 7.619], [5.838, 8.989, 8.573], [5.655, 7.423, 8.962], [3.036, 4.627, 18.655], [9.641, 2.2, 16.262], [1.694, 4.303, 22.638], [3.177, 9.176, 17.156], [6.561, 8.189, 14.395], [4.132, 0.794, 22.688], [7.911, 9.583, 18.618], [10.14, 6.474, 17.289], [1.729, 2.556, 20.681], [4.867, 5.643, 14.452], [1.692, 0.802, 22.634], [6.945, 7.797, 22.639], [1.304, 2.611, 17.507], [5.57, 4.297, 21.165], [0.322, 4.299, 21.162], [8.238, 6.046, 22.262], [0.073, 4.499, 19.03], [6.502, 2.487, 18.364], [3.456, 7.89, 14.65], [4.691, 6.017, 18.518], [3.12, 7.177, 18.642], [4.135, 4.296, 22.689], [5.57, 0.795, 21.166], [9.383, 0.798, 22.69], [2.463, 9.692, 13.332], [1.731, 9.547, 20.68], [7.373, 5.877, 17.058], [9.386, 4.298, 22.688], [1.132, 0.2, 16.52], [0.747, 7.889, 19.088], [9.701, 2.55, 20.872], [4.935, 6.669, 16.607], [6.463, 2.206, 16.177], [8.236, 9.545, 22.264], [9.706, 9.551, 20.875], [4.453, 2.545, 20.875], [8.604, 5.816, 18.59], [4.482, 2.453, 17.563], [6.98, 6.048, 20.679], [9.704, 6.048, 20.869], [3.002, 0.481, 18.88], [8.066, 1.759, 15.079], [6.386, 9.506, 17.419], [9.803, 2.508, 18.292], [8.235, 2.547, 22.265], [4.455, 9.544, 20.872], [6.981, 9.542, 20.681], [6.945, 4.3, 22.635], [1.694, 7.796, 22.632], [4.669, 9.561, 18.446], [1.731, 6.044, 20.676], [1.536, 6.064, 18.46], [8.667, 7.873, 15.575], [4.455, 6.045, 20.872], [0.319, 0.801, 21.165], [9.711, 9.27, 17.504], [5.67, 0.749, 19.136], [5.675, 4.284, 19.082], [1.355, 9.788, 18.419], [2.848, 2.539, 18.686], [9.386, 7.796, 22.685], [0.25, 0.816, 19.113], [0.322, 7.797, 21.16], [5.573, 7.795, 21.165], [2.986, 6.045, 22.261], [2.985, 2.547, 22.264], [4.135, 7.795, 22.689], [6.825, 6.407, 15.238], [2.986, 9.544, 22.263], [6.978, 2.546, 20.682], [6.942, 0.796, 22.635], [2.424, 9.694, 15.412], [4.618, 4.177, 14.001], [0.788, 1.789, 16.156], [8.187, 10.359, 14.796], [7.029, 4.419, 11.559], [2.411, 5.955, 16.048], [4.784, 2.19, 16.063], [5.531, 4.399, 11.555], [8.313, 7.686, 19.041], [4.907, 3.575, 12.683], [3.372, 0.276, 12.837], [8.2, 1.166, 18.422], [5.488, 7.806, 19.137], [8.184, 3.735, 18.399], [1.16, 6.511, 15.262], [2.909, 8.2, 13.18], [4.676, 2.06, 12.214]]}, "structure_after_r2SCAN": {"cell_angstrom": [10.5, 10.5, 28.0], "elements": "O O O Si O Si Si Si O O O O O O Si O Si Si O O O O O O Si O Si O O Si Si Si O Si O O O Si Si O O O O O O O O Si O O O Si O Si O O O O O O Si O Si O Si O Si O Si O Si O O O O O O O Hf O O O O O O Hf Hf Hf O Hf O Hf O O Hf O O O O O O O O O O Hf O O Hf O O O O Hf O Hf Hf O O O O Hf O Hf O O Hf O O O Hf Hf O O Hf Hf Hf Hf O Hf Hf O O Hf Be Be O O O Be Be O O Be O O O Be Be Be", "tags": "1010001111111110011110001100010101011111001110111010111000000010011100001121121121221222111112221212112112221122111122222121122111112122222122211111111111111111", "positions_angstrom": [[4.932, 8.517, 11.444], [4.009, 0.845, 5.906], [3.181, 1.859, 12.848], [4.506, 9.771, 6.021], [3.148, 3.468, 6.373], [2.521, 4.906, 6.97], [3.559, 5.136, 9.924], [8.364, 3.032, 9.153], [4.923, 0.284, 12.581], [2.318, 7.2, 12.403], [9.591, 4.06, 12.677], [8.907, 8.486, 12.98], [2.132, 5.419, 10.595], [8.244, 5.83, 13.89], [3.887, 6.543, 15.401], [4.399, 2.02, 8.266], [7.486, 9.611, 6.212], [5.32, 2.562, 9.458], [1.448, 2.217, 14.792], [4.024, 3.287, 15.014], [7.251, 9.89, 11.783], [7.993, 0.663, 6.071], [10.472, 0.589, 6.456], [8.596, 8.468, 5.798], [5.692, 10.057, 11.368], [7.18, 7.31, 11.174], [9.773, 7.464, 6.354], [3.448, 8.718, 5.31], [9.188, 4.302, 8.483], [2.972, 2.152, 14.444], [3.411, 1.947, 6.968], [1.312, 6.71, 11.289], [0.634, 7.739, 5.464], [9.763, 5.561, 13.249], [2.069, 1.305, 7.627], [3.742, 0.919, 15.297], [0.92, 8.107, 15.696], [8.087, 8.875, 14.338], [10.012, 7.999, 16.541], [6.739, 3.125, 8.901], [2.666, 6.396, 6.262], [0.243, 10.16, 8.851], [1.083, 7.814, 10.094], [4.451, 3.794, 10.152], [0.326, 5.753, 14.407], [9.349, 5.873, 6.281], [5.774, 10.054, 9.745], [8.173, 8.574, 11.528], [9.152, 8.731, 10.28], [8.902, 1.745, 8.349], [5.447, 1.706, 10.811], [9.834, 4.478, 6.995], [4.76, 5.948, 10.843], [8.221, 3.449, 12.052], [8.702, 2.695, 10.687], [1.863, 9.152, 7.15], [10.144, 7.732, 7.931], [6.03, 9.548, 5.439], [9.42, 3.087, 6.19], [0.948, 4.583, 7.144], [9.185, 1.55, 6.749], [3.348, 5.159, 8.327], [5.653, 7.3, 10.633], [7.209, 9.273, 7.775], [2.166, 7.961, 6.036], [7.748, 2.462, 13.285], [10.416, 8.606, 9.287], [10.348, 6.342, 11.9], [1.078, 0.036, 7.511], [4.611, 9.432, 7.619], [5.838, 8.989, 8.573], [5.655, 7.423, 8.962], [3.062, 4.652, 18.655], [9.683, 2.203, 16.237], [1.726, 4.332, 22.616], [3.246, 9.224, 17.132], [6.613, 8.223, 14.374], [4.165, 0.823, 22.666], [7.984, 9.595, 18.603], [10.193, 6.502, 17.243], [1.761, 2.585, 20.66], [4.932, 5.676, 14.401], [1.725, 0.832, 22.613], [6.978, 7.826, 22.617], [1.343, 2.625, 17.494], [5.603, 4.326, 21.143], [0.354, 4.328, 21.141], [8.271, 6.075, 22.241], [0.101, 4.528, 19.007], [6.533, 2.517, 18.342], [3.531, 7.927, 14.634], [4.719, 6.044, 18.492], [3.146, 7.202, 18.586], [4.168, 4.325, 22.667], [5.602, 0.824, 21.144], [9.415, 0.828, 22.669], [2.524, 9.737, 13.315], [1.763, 9.576, 20.659], [7.462, 5.876, 16.981], [9.418, 4.327, 22.666], [1.185, 0.229, 16.5], [0.776, 7.916, 19.064], [9.734, 2.58, 20.851], [4.997, 6.671, 16.581], [6.489, 2.239, 16.148], [8.269, 9.574, 22.242], [9.739, 9.58, 20.853], [4.486, 2.574, 20.853], [8.66, 5.823, 18.53], [4.511, 2.492, 17.542], [7.013, 6.077, 20.658], [9.737, 6.077, 20.847], [3.044, 0.514, 18.874], [8.099, 1.793, 15.075], [6.454, 9.54, 17.418], [9.838, 2.521, 18.267], [8.268, 2.577, 22.244], [4.487, 9.574, 20.851], [7.014, 9.571, 20.66], [6.977, 4.329, 22.614], [1.727, 7.825, 22.61], [4.724, 9.594, 18.426], [1.764, 6.073, 20.654], [1.572, 6.089, 18.439], [8.732, 7.912, 15.538], [4.488, 6.074, 20.85], [0.352, 0.83, 21.143], [9.757, 9.296, 17.474], [5.697, 0.792, 19.12], [5.715, 4.318, 19.057], [1.406, 9.813, 18.397], [2.887, 2.566, 18.671], [9.419, 7.825, 22.663], [0.285, 0.823, 19.094], [0.354, 7.826, 21.138], [5.606, 7.824, 21.144], [3.018, 6.074, 22.239], [3.017, 2.576, 22.242], [4.167, 7.824, 22.667], [6.9, 6.429, 15.178], [3.019, 9.573, 22.241], [7.011, 2.575, 20.661], [6.974, 0.825, 22.614], [2.483, 9.734, 15.391], [4.664, 4.212, 13.964], [0.836, 1.813, 16.138], [8.234, 10.403, 14.765], [7.095, 4.468, 11.528], [2.484, 5.98, 16.001], [4.819, 2.229, 16.044], [5.599, 4.418, 11.522], [8.333, 7.686, 18.992], [4.993, 3.597, 12.66], [3.424, 0.321, 12.817], [8.234, 1.192, 18.408], [5.511, 7.829, 19.115], [8.22, 3.749, 18.368], [1.232, 6.547, 15.237], [2.994, 8.253, 13.163], [4.727, 2.095, 12.197]]}, "run_times": ["melt and quench of 2 cells with the learned potential PET-MAD, 64 runs (160 atoms): 2,552 to 5,423 s each on 4 vCPUs (AMD EPYC, Intel Xeon).", "r²SCAN relaxation, 127 runs (160 atoms): 100 to 763 s each on 16 vCPUs (AMD EPYC, Intel Xeon).", "HSE06 single point, 4 runs (160 atoms): 381 to 795 s each on 16 vCPUs (AMD EPYC, Intel Xeon)."]}